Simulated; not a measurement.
{"formula": "SiBCNH3Cl5", "space_group": "P2_1/m", "property": "effective masses", "method": {"name": "r²SCAN+rVV10 without spin–orbit coupling or phonons, as the bare bands' conductivity masses, averaged over each edge's carriers at 300 K", "program": "The DFT code and BoltzTraP2 26.3.1"}, "notes": ["A carrier's mass is the harmonic mean over directions.", "The distance to the next band is the least at one k-point, among the states within 0.1 eV of the edge.", "Coordinates of k are in the reciprocal axes of the conventional cell.", "The remaining notes are on the crystal's structure and ground state.", "In a crystal of molecules, the gap in r²SCAN+rVV10 was typically 35 to 45% narrower than by G₀W₀ in our tests."], "structure": {"cell": {"a": 7.065, "b": 6.736, "c": 8.899, "beta": 94.73}, "sites": [["Si", "2e", 0.2201, 0.25, 0.1524], ["B", "2e", 0.0976, 0.25, 0.4361], ["C", "2e", 0.8428, 0.25, 0.2276], ["N", "2e", 0.048, 0.25, 0.2794], ["H", "2e", 0.8229, 0.25, 0.1052], ["H", "4f", 0.2248, 0.6183, 0.7301], ["Cl", "2e", 0.0999, 0.25, 0.9364], ["Cl", "2e", 0.3352, 0.25, 0.514], ["Cl", "2e", 0.919, 0.25, 0.5643], ["Cl", "4f", 0.3865, 0.0044, 0.1755]], "relaxed_in": "r²SCAN+rVV10", "starting_structure": "a measured one from the Crystallography Open Database"}, "values": {"electron_mass_mₑ": 3.6, "electron_masses_by_direction_mₑ": {"at 7° from the normal to the bc plane": 2.5, "along b": 3.0, "at 7° from c": 10}, "electron_density_of_states_mass_mₑ": 5.9, "effective_density_of_conduction_states_at_300_K_per_cm3": 3.6e+20, "conduction_bottom_at": "near k = (0.5, 0.17, 0.01)", "distance_to_the_next_conduction_band_eV": 0.06, "hole_mass_mₑ": 3.9, "hole_masses_by_direction_mₑ": {"at 4° from a": 1.8, "along b": 5.3, "at 4° from the normal to the ab plane": 28}, "hole_density_of_states_mass_mₑ": 4.7, "effective_density_of_valence_states_at_300_K_per_cm3": 2.6e+20, "valence_top_at": "zone-boundary point k = (0, 0, 0.5)", "distance_to_the_next_valence_band_eV": 0.01}, "ground_state": {"method": "r²SCAN+rVV10", "program": "dft", "energy_above_hull_meV_per_atom": 112, "magnetic_order": "none"}, "notes_on_the_results": {"on_the_method": {"known_error": "We have no test on crystals of molecules or on bands as narrow as its electrons' and holes', whose masses depend strongly on the functional, and whose real carriers often hop as small polarons."}}, "run_times": {"this_property": ["r²SCAN+rVV10 single point with band energies, 6 runs (24 atoms, 24 k-points): from 9 s (bands at 42 k-points) to 34 s (bands at 257 k-points) on 16 vCPUs, summing to 2.2 min.", "r²SCAN+rVV10 single point with band energies (24 atoms, 24 k-points, bands at 1 k-point): 9 s on 4 vCPUs (AMD EPYC).", "BoltzTraP2, band interpolation and Boltzmann transport (24 atoms, 4 bands, 796 irreducible k-points): 25 s on 4 vCPUs (AMD EPYC).", "Together these used 37 vCPU-minutes."]}}